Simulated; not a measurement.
{"formula": "C32H16GeI2N8", "space_group": "P-1", "property": "relaxed structure and formation energy", "method": {"name": "r²SCAN+rVV10", "program": "dft", "known_error": "On molecular and organic crystals with hydrogen in our tests, none with a Hubbard U, it put 14 formation energies 0.1 eV per atom below their measured enthalpies, and made volumes 5% too small, on average. Its competing phases and elements may have used any of our builds. Put on one zero, their energies agreed within 0.13 meV per atom in nine of ten, but about one magnetic run in fifty ended in another state."}, "notes": ["The values with spin–orbit coupling rest on a further run, with no atom moved. All the others leave it out.", "The hull is built from a list of measured and predicted phases of these elements, in the same method. Most of those were relaxed by a learned potential and then loosely by DFT, which in a few left the potential's cell as it was.", "The formation energy leaves out zero-point energy, which matters with so much hydrogen.", "The cohesive energy is relative to free atoms, and not to free molecules.", "An organic compound can lie far above the hull and still keep, since its bonds change only over high barriers.", "The groups are judged by their atoms' distances, and leave out bonds to metals.", "A label such as C1 counts that element's sites, in the structure's order.", "Our list of phases has no other structure of this formula, so none was compared."], "caution": "Some of these results are doubtful; see the notes after them.", "values": {"formation_energy_eV_per_atom": 0.039, "energy_above_hull_meV_per_atom": 220, "cohesive_energy_eV_per_atom": 5.54, "band_gap_eV": 1.16, "gap_is_direct": true, "least_direct_gap_eV": 1.16, "density_g_per_cm3": 2.07, "volume_Å3_per_atom": 11.39, "magnetic_order": "none", "formation_energy_with_spin_orbit_eV_per_atom": 0.04, "band_gap_with_spin_orbit_eV": 1.16, "least_direct_gap_with_spin_orbit_eV": 1.16, "covalent_groups_of_non_metals_per_formula_unit": {"C32H16N8": 1}, "dimensions_of_bonding": 0, "is_polar": false, "nearest_neighbours_Å": {"C–H": 1.08, "C–N": 1.32, "C–C": 1.39, "Ge–N": 1.96, "Ge–I": 2.7}, "neighbours": {"Ge": "4 N (2 at 1.96 and 2 at 1.97 Å) and 2 I at 2.70 Å [GeN₄I₂ octahedron]", "C1, C6, C7 and C10": "2 N at 1.32 to 1.38 Å and 1 C at 1.44 to 1.45 Å", "C2, C4, C8, C9, C13, C14, C15 and C16": "1 H at 1.08 to 1.09 Å and 2 C at 1.39 to 1.40 Å (C–C–C 117 to 122°)", "C3, C5, C11 and C12": "3 C at 1.39 to 1.45 Å", "N1 and N3": "2 C at 1.38 Å (109° apart) and 1 Ge at 1.96 to 1.97 Å", "N2 and N4": "2 C at 1.32 Å (123° apart)", "H1, H2, H3, H4, H5, H6, H7 and H8": "1 C at 1.08 to 1.09 Å", "I": "1 Ge at 2.70 Å"}, "shortest_distances_of_other_pairs_Å": {"Ge–C": 2.97}, "lowest_mixture_of_other_formulas": [{"formula": "C", "share_of_atoms": 0.517}, {"formula": "NH4I", "space_group": "P4/nmm", "share_of_atoms": 0.203, "formation_energy_eV_per_atom": -0.499, "structure_is_from": "the Materials Project"}, {"formula": "C3H6N6", "space_group": "P2_1/c", "share_of_atoms": 0.127, "formation_energy_eV_per_atom": -0.23}, {"formula": "NH3", "space_group": "P2_13", "share_of_atoms": 0.102, "formation_energy_eV_per_atom": -0.365, "structure_is_from": "the Materials Project"}, {"formula": "Ge2N3H", "space_group": "Cmc2_1", "share_of_atoms": 0.051, "formation_energy_eV_per_atom": -0.26, "structure_is_from": "our own calculations"}], "energy_above_that_mixture_meV_per_atom": 220}, "structure": {"cell": {"a": 7.377, "b": 8.567, "c": 11.4, "alpha": 72.72, "beta": 77.59, "gamma": 86.34}, "sites": [["Ge", "1a", 0, 0, 0], ["C", "2i", 0.0033, 0.2176, 0.1613], ["C", "2i", 0.0267, 0.67, 0.6481], ["C", "2i", 0.061, 0.7785, 0.7105], ["C", "2i", 0.1055, 0.7063, 0.5208], ["C", "2i", 0.1736, 0.9166, 0.6481], ["C", "2i", 0.1786, 0.0021, 0.7391], ["C", "2i", 0.1891, 0.3136, 0.9633], ["C", "2i", 0.2175, 0.845, 0.4583], ["C", "2i", 0.254, 0.9515, 0.5212], ["C", "2i", 0.2626, 0.2237, 0.7929], ["C", "2i", 0.3155, 0.4315, 0.8693], ["C", "2i", 0.3614, 0.3747, 0.7634], ["C", "2i", 0.3934, 0.574, 0.8711], ["C", "2i", 0.4374, 0.399, 0.3425], ["C", "2i", 0.4868, 0.4572, 0.6569], ["C", "2i", 0.4832, 0.3416, 0.2365], ["N", "2i", 0.0717, 0.9177, 0.8525], ["N", "2i", 0.1184, 0.3259, 0.0764], ["N", "2i", 0.1617, 0.19, 0.9141], ["N", "2i", 0.2698, 0.1397, 0.7122], ["H", "2i", 0.0588, 0.4375, 0.3024], ["H", "2i", 0.0814, 0.6267, 0.4673], ["H", "2i", 0.2761, 0.8683, 0.3589], ["H", "2i", 0.3417, 0.0578, 0.4738], ["H", "2i", 0.3397, 0.3312, 0.4249], ["H", "2i", 0.3594, 0.6173, 0.9533], ["H", "2i", 0.4195, 0.2303, 0.2377], ["H", "2i", 0.4746, 0.5921, 0.422], ["I", "2i", 0.2767, 0.8341, 0.1047]], "relaxed_in": "r²SCAN+rVV10", "before_relaxation": {"source": "a measured one from the Crystallography Open Database", "space_group": "P-1", "cell": {"a": 7.522, "b": 8.663, "c": 11.349, "alpha": 72.61, "beta": 78.96, "gamma": 87.31}, "sites": [["Ge", "1a", 0, 0, 0], ["C", "2i", 0.006, 0.2137, 0.1619], ["C", "2i", 0.0284, 0.6726, 0.648], ["C", "2i", 0.059, 0.7822, 0.711], ["C", "2i", 0.107, 0.7085, 0.5228], ["C", "2i", 0.1695, 0.9184, 0.6497], ["C", "2i", 0.1727, 0.004, 0.7404], ["C", "2i", 0.1866, 0.3092, 0.9662], ["C", "2i", 0.2158, 0.8439, 0.462], ["C", "2i", 0.2498, 0.9507, 0.5245], ["C", "2i", 0.2578, 0.2225, 0.796], ["C", "2i", 0.3117, 0.4279, 0.8728], ["C", "2i", 0.3558, 0.3711, 0.7686], ["C", "2i", 0.3861, 0.5691, 0.876], ["C", "2i", 0.4477, 0.4034, 0.3341], ["C", "2i", 0.4784, 0.4551, 0.6629], ["C", "2i", 0.4942, 0.3481, 0.2299], ["N", "2i", 0.0671, 0.9212, 0.8524], ["N", "2i", 0.1181, 0.3224, 0.0787], ["N", "2i", 0.1579, 0.1876, 0.9155], ["N", "2i", 0.2638, 0.1406, 0.7144], ["H", "2i", 0.05, 0.416, 0.317], ["H", "2i", 0.092, 0.647, 0.475], ["H", "2i", 0.272, 0.879, 0.37], ["H", "2i", 0.318, 0.028, 0.494], ["H", "2i", 0.353, 0.345, 0.407], ["H", "2i", 0.356, 0.608, 0.95], ["H", "2i", 0.434, 0.275, 0.239], ["H", "2i", 0.489, 0.578, 0.4], ["I", "2i", 0.2716, 0.8372, 0.1042]]}}, "measured": ["The calculation began from the structure of COD 2006415 (Ejsmont and Kubiak, Acta Crystallographica C, 1997, doi:10.1107/S0108270197004836)."], "notes_on_the_results": {"notes": ["DFT reaches this structure both by itself and after a learned potential has taken the relaxation's first steps. No distortion of lower symmetry was looked for, except any that an order of spins or orbitals brings, so the crystal may be unstable against one.", "The strongest bonds, judged by their lengths, form separate GeC₃₂N₈H₁₆I₂ groups, and the shortest contact between those is H–H at 2.08 Å. Between atoms other than H it is C–C at 3.36 Å.", "The formation energy is relative to diamond Ge, graphite, N₂ molecules, H₂ molecules and solid I₂.", "No moments survive from a start with parallel spins.", "The band gap is direct, at Γ.", "In our tests on crystals of molecules, so narrow a gap in r²SCAN+rVV10 was typically 25 to 40% narrower than HSE06's, which may itself be too narrow."]}, "run_times": {"relaxation_and_ground_state": ["The learned potential PET-MAD, first guess at the structure, which DFT may not use (59 atoms): 56 s on 4 vCPUs (AMD EPYC).", "r²SCAN+rVV10 single point, 3 runs (59 atoms): from 6 s (12 k-points) to 19 s (18 k-points, spin-polarised) on 16 vCPUs (AMD EPYC), summing to 44 s.", "r²SCAN+rVV10 relaxation, 4 runs (59 atoms): from 11 s (18 k-points, 2 steps) to 78 s (18 k-points, 12 steps) on 16 vCPUs, summing to 3.1 min.", "r²SCAN+rVV10 single point with band energies, 2 runs (59 atoms, 18 k-points): 10 s (bands at 7 k-points) and 31 s (bands at 80 k-points) on 16 vCPUs (AMD EPYC).", "r²SCAN+rVV10+SOC single point with band energies (59 atoms, 12 k-points, bands at 12 k-points): 17 s on 16 vCPUs (AMD EPYC).", "Together these used 81 vCPU-minutes."]}}